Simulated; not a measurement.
{"series": "Single impacts of Ar at 50 eV on amorphous Si₃N₄, at 30° from the normal, aimed at point 2 of an evenly scattered sequence", "what_changes": "the surface's ending or coverage, and with it the atoms at the aim", "about": "These values are gathered from the members' own records, and the series may have further members that aren't given here. A pair of members is compared in the methods that have both. The methods disagree on it if two put it in opposite orders, each by more than any stated margin, and it's otherwise too close to tell if one is within that margin. Signs are counted likewise. A percentage is null where the mean size is within the margin. Agreement between methods doesn't show that they're right.", "quantities": [{"quantity": "the share of its energy that the projectile takes away, in %", "methods_and_checks": ["Each value is from one trajectory of a neutral atom into a slab at rest, by Born–Oppenheimer dynamics in VASP in the functional that is named. It hasn't been checked against measurements. The periodic cells are small, which can change what leaves and the damage. Such cells were tested against much larger ones with Ar, on a learned potential. Where either cell lost an atom off its top, both lost as many in about 70%. The counts of broken bonds differed by 28% of their mean. Bonds are judged by distance."], "members": [{"member": "a rearranged form of amorphous Si₃N₄ with F and NH", "note": "In r²SCAN: The Ar hasn't left by the end, when it's 1.9 Å beneath the host's top, with 0.2 eV of kinetic energy. Nothing leaves within 539 fs. The impact reaches the slab's back, so the slab wasn't relaxed. Its own record lists a doubt.", "r²SCAN": 0.0, "PBEsol": 4.3, "RPBE": 4.7}, {"member": "a rearranged form of amorphous Si₃N₄ with NH₂ and NH", "note": "In r²SCAN: The Ar hasn't left by the end, when it's 5.2 Å beneath the host's top, with 0.1 eV of kinetic energy. Knocked out through the back: N. The impact reaches the slab's back, so the slab wasn't relaxed. Its own record lists a doubt.", "r²SCAN": 0.0, "PBEsol": 0.0, "RPBE": 0.0}], "agreement": {"margin": 1.0, "all methods": {"on_each_member's_sign": {"agree": 0, "disagree": 0, "too_close_to_tell": 2}, "on_each_pair's_order": {"agree": 0, "disagree": 0, "too_close_to_tell": 1}}, "PBEsol against r²SCAN": {"on_each_member's_sign": {"agree": 0, "disagree": 0, "too_close_to_tell": 2}, "on_each_pair's_order": {"agree": 0, "disagree": 0, "too_close_to_tell": 1}, "mean_difference": 2.15, "mean_absolute_difference_as_percent_of_the_mean_size": null, "mean_absolute_difference_in_changes_between_members_as_percent_of_their_mean_size": null}, "RPBE against r²SCAN": {"on_each_member's_sign": {"agree": 0, "disagree": 0, "too_close_to_tell": 2}, "on_each_pair's_order": {"agree": 0, "disagree": 0, "too_close_to_tell": 1}, "mean_difference": 2.35, "mean_absolute_difference_as_percent_of_the_mean_size": null, "mean_absolute_difference_in_changes_between_members_as_percent_of_their_mean_size": null}}}, {"quantity": "the projectile's greatest depth beneath the top layer of Si atoms, in Å", "methods_and_checks": ["Each value is from one trajectory of a neutral atom into a slab at rest, by Born–Oppenheimer dynamics in VASP in the functional that is named. It hasn't been checked against measurements. That layer's height is the one above which the slab at rest has about one such atom per 30 Å²."], "members": [{"member": "a rearranged form of amorphous Si₃N₄ with F and NH", "note": "Its highest Si, which is bonded to 3 N and 1 F, lies 0.5 Å above that layer, and its highest atom of any kind 2.0 Å. Its own record lists a doubt.", "r²SCAN": 0.89, "PBEsol": 2.27, "RPBE": 1.78}, {"member": "a rearranged form of amorphous Si₃N₄ with NH₂ and NH", "note": "Its highest Si, which is bonded to 4 N, lies 1.3 Å above that layer, and its highest atom of any kind 3.6 Å. Its own record lists a doubt.", "r²SCAN": 2.93, "PBEsol": 3.03, "RPBE": 3.06}], "agreement": {"margin": 0.1, "all methods": {"on_each_member's_sign": {"agree": 2, "disagree": 0}, "on_each_pair's_order": {"agree": 1, "disagree": 0}}, "PBEsol against r²SCAN": {"on_each_member's_sign": {"agree": 2, "disagree": 0}, "on_each_pair's_order": {"agree": 1, "disagree": 0}, "mean_difference": 0.74, "mean_absolute_difference_as_percent_of_the_mean_size": 38.7, "mean_absolute_difference_in_changes_between_members_as_percent_of_their_mean_size": 62.7}, "RPBE against r²SCAN": {"on_each_member's_sign": {"agree": 2, "disagree": 0}, "on_each_pair's_order": {"agree": 1, "disagree": 0}, "mean_difference": 0.51, "mean_absolute_difference_as_percent_of_the_mean_size": 26.7, "mean_absolute_difference_in_changes_between_members_as_percent_of_their_mean_size": 37.3}}}, {"quantity": "the greatest kinetic energy of any of the slab's atoms, in eV", "methods_and_checks": ["Each value is from one trajectory of a neutral atom into a slab at rest, by Born–Oppenheimer dynamics in VASP in the functional that is named. It hasn't been checked against measurements."], "members": [{"member": "a rearranged form of amorphous Si₃N₄ with F and NH", "note": "Its own record lists a doubt.", "r²SCAN": 13.44, "PBEsol": 13.62, "RPBE": 13.91}, {"member": "a rearranged form of amorphous Si₃N₄ with NH₂ and NH", "note": "Its own record lists a doubt.", "r²SCAN": 15.15, "PBEsol": 15.26, "RPBE": 14.6}], "agreement": {"margin": 0.2, "all methods": {"on_each_member's_sign": {"agree": 2, "disagree": 0}, "on_each_pair's_order": {"agree": 1, "disagree": 0}}, "PBEsol against r²SCAN": {"on_each_member's_sign": {"agree": 2, "disagree": 0}, "on_each_pair's_order": {"agree": 1, "disagree": 0}, "mean_difference": 0.145, "mean_absolute_difference_as_percent_of_the_mean_size": 1.0, "mean_absolute_difference_in_changes_between_members_as_percent_of_their_mean_size": 4.1}, "RPBE against r²SCAN": {"on_each_member's_sign": {"agree": 2, "disagree": 0}, "on_each_pair's_order": {"agree": 1, "disagree": 0}, "mean_difference": -0.04, "mean_absolute_difference_as_percent_of_the_mean_size": 3.6, "mean_absolute_difference_in_changes_between_members_as_percent_of_their_mean_size": 59.6}}}, {"quantity": "the potential energy at the step with the greatest force on the projectile, in eV", "methods_and_checks": ["Single points in VASP on structures from one r²SCAN trajectory for each member, counted from the slab at rest and the projectile far away. All the methods share those structures, and what an impact leaves is partly chance, so their agreement doesn't make a jump between members a trend. No such energy has been checked against a measurement."], "members": [{"member": "a rearranged form of amorphous Si₃N₄ with F and NH", "note": "Its own record lists a doubt.", "r²SCAN": 21.95, "r²SCAN+rVV10": 21.72, "PBEsol": 20.64, "RPBE": 22.41}, {"member": "a rearranged form of amorphous Si₃N₄ with NH₂ and NH", "note": "Its own record lists a doubt.", "r²SCAN": 17.56, "r²SCAN+rVV10": 17.32, "PBEsol": 16.51, "RPBE": 18.24, "HSE06": 17.62}], "agreement": {"margin": 0.2, "all methods": {"on_each_member's_sign": {"agree": 2, "disagree": 0}, "on_each_pair's_order": {"agree": 1, "disagree": 0}}, "r²SCAN+rVV10 against r²SCAN": {"on_each_member's_sign": {"agree": 2, "disagree": 0}, "on_each_pair's_order": {"agree": 1, "disagree": 0}, "mean_difference": -0.235, "mean_absolute_difference_as_percent_of_the_mean_size": 1.2, "mean_absolute_difference_in_changes_between_members_as_percent_of_their_mean_size": 0.2}, "PBEsol against r²SCAN": {"on_each_member's_sign": {"agree": 2, "disagree": 0}, "on_each_pair's_order": {"agree": 1, "disagree": 0}, "mean_difference": -1.18, "mean_absolute_difference_as_percent_of_the_mean_size": 6.0, "mean_absolute_difference_in_changes_between_members_as_percent_of_their_mean_size": 5.9}, "RPBE against r²SCAN": {"on_each_member's_sign": {"agree": 2, "disagree": 0}, "on_each_pair's_order": {"agree": 1, "disagree": 0}, "mean_difference": 0.57, "mean_absolute_difference_as_percent_of_the_mean_size": 2.9, "mean_absolute_difference_in_changes_between_members_as_percent_of_their_mean_size": 5.0}}}]}